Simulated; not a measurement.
{"formula": "MgNH", "space_group": "P6/m", "property": "point defect", "of": {"defect": "Mg vacancy", "site": ["Mg", "6j", 0.0709, 0.4269, 0]}, "method": {"name": "r²SCAN supercell at one k-point, searched from several starting structures in PBEsol, corrected for its size, and set against HSE06's band edges", "program": "VASP 6.6.1, with our DFT code for the band edges and the permittivity, and pydefect 0.10.1 for the correction", "known_error": "This sort of defect wasn't checked systematically, but donors' levels deeper than 0.1 eV were 0.4 eV from measured ones on average, and anion vacancies' 0.6 eV, and localised holes were up to 0.8 eV too deep; formation energies were 0.5 eV off for Schottky and Frenkel pairs, nearly all in halides, and a like calculation of neutral oxygen vacancies was 0.8 eV off."}, "notes": ["Charges from +2 to −2 were calculated, in a supercell of 108 atoms whose images lie 11.0 Å apart. There, at one mean-value k-point, away from Γ, VASP relaxed 31 defect structures with PBEsol, and then, with r²SCAN, the best at each charge that the defect held. A relaxation stops, often at its first step in the second functional, once it is predicted to gain under 4 meV more in the first or 8 meV in the second, and that gain is counted. One that runs out of steps may have up to 50 meV left. The size correction (after Kumagai and Oba) uses a static permittivity of 5.3 to 7.4 by axis.", "The remaining notes are on the crystal's structure and ground state.", "A real form can lie above another if it is made at high pressure or temperature. DFT can also misrank two forms, as r²SCAN puts rutile above anatase, and hcp Co above bcc.", "The gap in r²SCAN is typically 20 to 30% too narrow, by our tests."], "caution": "Some of these results are doubtful; see the notes after them.", "values": {"host_band_gap_eV": 3.51, "stable_charges": null, "transition_levels": [{"charges": "+2/+1", "above_valence_band_eV": 1.2, "below_conduction_band_eV": 2.31}, {"charges": "+1/0", "above_valence_band_eV": null, "below_conduction_band_eV": null}, {"charges": "0/-1", "above_valence_band_eV": null, "below_conduction_band_eV": null}, {"charges": "-1/-2", "above_valence_band_eV": 2.53, "below_conduction_band_eV": 0.98, "kind": "hole localised at the defect"}], "formation_energy_with_fermi_level_at_valence_band_top_eV": {"+2": 0.69, "+1": 1.89, "0": null, "-1": 5.89, "-2": 8.41}, "formation_energy_with_fermi_level_in_mid_gap_eV": 3.64, "growth_for_these_energies": {"chemical_potentials_from_elements_at_0_K_eV": {"Mg": -0.85}, "in_equilibrium_with": ["N₂ gas at 1000 K and 1 bar", "solid Mg₃N₂ from the Materials Project"]}, "unpaired_electrons": {"+2": 0, "+1": 1, "0": 0, "-1": 1, "-2": 0}, "capture_of_a_carrier": {"charge_before": 2, "captures": "electron", "zero_phonon_line_eV": 2.31, "relaxation_energy_eV": null, "mean_phonon_energy_meV": null, "huang_rhys_factor": null, "classical_barrier_to_nonradiative_capture_eV": null, "emission_peak_if_radiative_eV": null, "emission_width_at_300_K_eV": null}}, "structure": {"cell": {"a": 11.551, "c": 3.683}, "sites": [["Mg", "6j", 0.0709, 0.4269, 0], ["Mg", "6k", 0.1342, 0.7181, 0.5], ["N", "6j", 0.1376, 0.632, 0], ["N", "6k", 0.0756, 0.3459, 0.5], ["H", "6j", 0.2377, 0.6649, 0], ["H", "6k", 0.0571, 0.2493, 0.5]], "relaxed_in": "r²SCAN", "starting_structure": "a measured one from the Crystallography Open Database"}, "ground_state": {"method": "r²SCAN", "program": "our DFT code", "energy_above_hull_meV_per_atom": 6, "magnetic_order": "none"}, "notes_on_the_results": {"notes": ["Aligned by the mean electrostatic potential, HSE06's valence-band top lies 0.62 eV below r²SCAN's, and its conduction-band bottom 0.13 eV above r²SCAN's, whose gap is 2.76 eV with the supercell's settings. Unless it is said below, a deep level stays put while those edges move, so its depth changes by that edge's shift.", "The charges' crossing (+1/−2) lies 2.18 eV above the valence-band top. At the level (−1/−2) the hole is localised on a single N (one with 1 H and 3 Mg neighbours). Its energy is taken from the orbital that it empties, in the distorted cell with that orbital filled, since r²SCAN would spread it out, and moves with the valence-band top from r²SCAN to HSE06.", "At a charge of −2, its 4 nearest N (at first 2.08 to 2.15 Å away) move by 0.1 to 0.4 Å outwards, and its nearest H (at first 2.44 Å away) moves about 0.75 Å inwards. At a charge of +1, with one unpaired electron and 89% of the atoms' spin on two N, one N atom nearby moves 3.6 Å, into the empty site, and then has 1 N at 1.19 Å. At a charge of +2, one H atom nearby moves 3.3 Å, into the empty site, and then has 1 N at 1.03 Å, and two N have formed a bond of 1.12 Å. At a charge of −1 the defect has the localised hole. 77% of its orbital is on one N. The N's bond to H, of 1.03 Å, hardly changes, and its 3 bonds to Mg, of 2.01 to 2.04 Å, lengthen by between 0.07 and 0.15 Å.", "By these energies the crystal can't form from H₂ and N₂ at 1000 K and 1 bar (−0.71 eV for H and −1.03 eV for N), so the growth that needs the least of those gases is taken, whether or not it is the best.", "At a charge of +2 the defect can capture an electron from the conduction-band bottom, which frees 2.31 eV. The energy that the atoms then give to phonons is uncertain, since before they move the captured carrier may lie partly in a band, so it isn't given, and nor is what follows from it. Any error in HSE06's gap passes into these energies.", "At a charge of 0 at least one starting structure didn't settle, or rearranged the whole cell, and is left out. It didn't settle on every site, so a lower one may have been missed. At a charge of 0 or above, the vacancy's holes can bond the anions around it in many ways. So further starting structures brought those anions together, or moved one towards the empty site. The most promising new structures, if any, were also relaxed in r²SCAN, and count where it finds them clearly lower. A still lower one isn't ruled out.", "The closed shell at a charge of 0 came out unstable beside a stable open one, from whose structure it wasn't started. So a lower form or spin of it may have been missed, and its energy and levels aren't settled. By this method a hole also traps itself in the perfect crystal, by 0.41 eV, so no more than the rest of its depth binds it to the defect.", "These numbers aren't settled, and are only for information. The charges that came out stable are +2, +1, −1 and −2. With the Fermi level at the valence-band top, the formation energy came out at 5.04 eV at a charge of 0. Counted from the valence-band top, the runs put the level (+1/−1) at 2.00 eV.", "Its structure at a charge of 0 isn't described here, and may differ by bonds that are broken or made. Only the nearest neighbours are listed, so longer bonds may be left out. HSE06 often makes so wide a gap too narrow, by a few tenths of an eV or, in the widest, by over 2 eV, so levels may lie further from one edge or both than is given, and one just inside the true gap may be missed. The edges' error also passes into the formation energies of charged states, and of those with a shallow or localised carrier.", "The remaining notes are on the crystal's structure and ground state.", "The crystal lies 6 meV per atom above another structure of this formula, one from our own calculations in space group Pnma."]}, "run_times": {"this_property": ["Our DFT code, r²SCAN single point (36 atoms, 24 k-points): 11 s on 4 vCPUs (Intel Xeon).", "Our DFT code, HSE06 single point with band energies (36 atoms, 24 k-points, bands at 4 k-points): 2.4 min on 16 vCPUs (Intel Xeon).", "Our DFT code, r²SCAN single point with band energies (36 atoms, 72 k-points, bands at 4 k-points): 7 s on 16 vCPUs (AMD EPYC).", "Our DFT code, r²SCAN DFPT Γ-point phonons, permittivity and Born charges with their ground state (36 atoms, 72 k-points, further k-points of its own for the field's response): 1.7 min on 16 vCPUs (AMD EPYC).", "pydefect, finite-size charge corrections, 41 runs: 2 to 5 s each on 4 vCPUs, summing to 1.8 min.", "Its runs, timed or not, include those on the perfect crystal, and any on an element, but not those behind its hull of competing phases."]}}